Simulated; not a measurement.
{"formula": "Hg3In2Se5S", "space_group": "R3", "property": "orbital make-up of the electronic states", "method": {"name": "r²SCAN+rVV10, with Löwdin's projections of the states", "program": "our DFT code", "known_error": "In our tests on 61 crystals, our DFT code and VASP agreed within 0.05 eV on a centre and 1 point on a share nine times in ten, but another choice of orbitals often changes a share by 10 to 60% of itself, and typically moves a centre by 0.1 eV, or by 0.3 for an early metal's d and 0.7 for a metal's p."}, "notes": ["Our DFT code projects the states on free atoms' orbitals, made orthogonal by Löwdin's method, and our own script averages over energy, so counts and shares are approximate.", "A shell's centre is the mean energy of the middle 80% of its filled states, over all its element's atoms, and its marks are the means around their 10% and 90% points. Its count includes its share of the bonds, so a formally empty shell has one too.", "Energies are from the valence-band top, and states are counted down to −17 eV. A shell may have gaps between its marks, so its centre is a mean and needn't be a level. Weight in a distant band can pull a mark far out, and the centre too.", "The shares of the highest filled and the lowest empty state are means over any states that are degenerate with them. Those within 0.3 eV can differ, since a flatter band nearby can outweigh that state.", "These states are calculated without spin–orbit coupling, which would split Hg 5d, In 5p and Se 4p.", "The remaining notes are on the crystal's structure and ground state.", "Without spin–orbit coupling, a narrow gap in r²SCAN+rVV10 of a compound of Sb, Te, Hg or Tl can be too wide as well as too narrow."], "caution": "Some of these results are doubtful; see the notes after them.", "structure": {"cell": {"a": 7.231, "c": 20.436}, "sites": [["Hg", "9b", 0.0098, 0.3073, 0], ["In", "3a", 0, 0, 0.5008], ["In", "3a", 0, 0, 0.8341], ["Se", "3a", 0, 0, 0.0664], ["Se", "3a", 0, 0, 0.7076], ["Se", "9b", -0.0007, 0.3083, 0.2053], ["S", "3a", 0, 0, 0.3788]], "relaxed_in": "r²SCAN+rVV10", "starting_structure": "a calculated one, made by putting other elements into a structure from the Materials Project or the Crystallography Open Database and relaxing it with the learned potential PET-OMat"}, "values": {"filled_shells": {"Hg 5d": {"electrons_per_atom": 10.0, "centre_eV": -6.44, "lower_mark_eV": -6.9, "upper_mark_eV": -5.1}, "In 5s": {"electrons_per_atom": 1.0, "centre_eV": -6.21, "lower_mark_eV": -13.0, "upper_mark_eV": -3.9}, "In 5p": {"electrons_per_atom": 1.6, "centre_eV": null, "lower_mark_eV": null, "upper_mark_eV": -1.7}, "Se 4p": {"electrons_per_atom": 4.7, "centre_eV": -2.4, "lower_mark_eV": -5.7, "upper_mark_eV": -0.7}, "S 3p": {"electrons_per_atom": 4.9, "centre_eV": -2.55, "lower_mark_eV": -6.0, "upper_mark_eV": -0.8}}, "shares_within_0.3_eV_of_the_valence_band_top_percent": {"Se 4p": 70, "S 3p": 18, "Hg 5d": 9, "In 5p": 1, "the rest": 3}, "shares_within_0.3_eV_of_the_conduction_band_bottom_percent": {"Se 4p": 33, "In 5s": 19, "S 3p": 2, "Hg 5d": 1, "the rest": 44}, "shares_of_the_highest_filled_state_percent": {"Se 4p": 69, "S 3p": 20, "Hg 5d": 9, "the rest": 2}, "shares_of_the_lowest_empty_state_percent": {"Se 4p": 27, "In 5s": 21, "Hg 5d": 1, "the rest": 51}}, "ground_state": {"method": "r²SCAN+rVV10", "program": "our DFT code", "energy_above_hull_meV_per_atom": 34, "magnetic_order": "none"}, "notes_on_the_results": {"notes": ["Part of In 5p lies far down, among the s bands, which pull its lower mark down to −12.8 eV, and can pull its centre too, which comes out at −5.52 eV, so neither is given as a value.", "At the conduction-band bottom the band is so light that few k-points lie near it, so the shares within 0.3 eV of it may be off by 10 points.", "The rest of the states lies in shells that aren't named, such as most elements' outer s, or in no orbital, as between the atoms. At the conduction-band bottom it is so large that the named shells are a poor description. Most metals' empty p shells aren't projected on, so their neighbours' counts and shares take in part of that weight."]}, "run_times": {"this_property": ["Our DFT code, r²SCAN+rVV10 single point with density of states (11 atoms, 5×5×5 k-mesh, 10×10×10 k-mesh for the density of states): 40 s on 16 vCPUs (AMD EPYC)."]}}